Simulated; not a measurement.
{"formula": "CaZrO3", "space_group": "R3c", "property": "Pockels effect", "method": {"name": "r²SCAN perturbation theory for χ⁽²⁾, the Raman tensors, the Born charges and the vibrations at Γ, in a clamped cell at 0 K and at low optical frequency", "program": "The DFT code, with our own scripts for combining those by Veithen, Gonze and Ghosez's formula", "known_error": "In our tests on ten bulk crystals with gaps over 1.5 eV in r²SCAN, a main entry was typically 16% from the measured one and 0.6 to 1.3 times it, but three or four times off against films of AlN and GaN, and other entries were rougher."}, "notes": ["r is in Voigt's notation, with x along a and z along c. Symmetry gives the entries that aren't listed, and all change sign in the inverted crystal.", "Each largest value is over all polarisations of the light and directions of the field. The field's sense, which isn't given, is the one that makes r positive, and its parts' signs follow that.", "A field E changes the refractive index n by −n³rE/2.", "The remaining notes are on the crystal's structure and ground state.", "The gap in r²SCAN is typically 20 to 30% too narrow, by our tests."], "values": {"largest_r_pm_per_V": 9.58, "largest_n3r_pm_per_V": 77.5, "largest_n3r_over_the_permittivity_along_the_field_pm_per_V": 3.44, "of_the_largest_r": {"light_polarised": "along c", "field": "along c", "electrons_part_pm_per_V": 1.51, "ions_part_pm_per_V": 8.07, "clamped_permittivity_along_the_field": 22.5, "vibrations_that_give_most": [{"frequency_cm-1": 250, "part_pm_per_V": 5.41, "kinetic_energy": "57% on O and 40% on Zr"}, {"frequency_cm-1": 504, "part_pm_per_V": 1.75, "kinetic_energy": "98% on O"}, {"frequency_cm-1": 201, "part_pm_per_V": 0.89, "kinetic_energy": "74% on Ca and 18% on O"}]}, "r_pm_per_V": {"r33": 9.58, "r51": 1.44, "r13": 1.35, "r22": -1.1}, "electrons_parts_pm_per_V": {"r33": 1.51, "r51": 0.03, "r13": 0.03, "r22": -0.38}, "ions_parts_pm_per_V": {"r33": 8.07, "r51": 1.41, "r13": 1.33, "r22": -0.72}, "refractive_indices_for_light_polarised": {"across c": 2.047, "along c": 2.007}}, "measured": ["Measured on CaZrO3 (orthorhombic perovskite, Pnma): refractive index 2.05 (at 589 nm, least principal value).", "Measured on CaZrO3 (orthorhombic perovskite, Pnma): refractive index 2.06 (at 589 nm, greatest principal value)."], "structure": {"cell": {"a": 5.653, "c": 14.361}, "sites": [["Ca", "6a", 0, 0, 0], ["Zr", "6a", 0, 0, 0.2253], ["O", "18b", 0.075, 0.3481, 0.2942]], "relaxed_in": "r²SCAN", "starting_structure": "a calculated one from the Open Quantum Materials Database"}, "ground_state": {"method": "r²SCAN", "program": "dft", "energy_above_hull_meV_per_atom": 12, "magnetic_order": "none"}, "notes_on_the_results": {"notes": ["The electrons' response keeps r²SCAN's own gap, which is about 5.1 eV on its k-mesh, though a mesh can miss the band edges. The cell is clamped, as above its acoustic resonances, so the part that a piezoelectric strain adds is left out.", "The product n³r is largest for about the same light and field as r.", "The ratio of n³r to the clamped permittivity along the field is largest for about the same light and field as r.", "The remaining notes are on the crystal's structure and ground state.", "The crystal lies 12 meV per atom above another structure of this formula, a measured one (COD 1532747) in space group Pnma."]}, "run_times": {"this_property": ["r²SCAN DFPT Raman tensors and χ⁽²⁾ with their ground state (10 atoms, 3×3×3 k-mesh, 4×4×4 k-mesh for the density and further k-points of its own for the field's response): 24 s on 16 vCPUs (AMD EPYC).", "r²SCAN DFPT Γ-point phonons, permittivity and Born charges with their ground state (10 atoms, 4×4×4 k-mesh, further k-points of its own for the field's response): 15 s on 16 vCPUs (AMD EPYC).", "Together these used 10 vCPU-minutes."]}}